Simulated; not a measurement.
{"formula": "CdP2O6", "space_group": "Pbca", "property": "effective masses", "method": {"name": "r²SCAN without spin–orbit coupling or phonons, as the bare bands' conductivity masses, averaged over each edge's carriers at 300 K", "program": "The DFT code and BoltzTraP2 26.3.1", "known_error": "We have no test on bands as narrow as its holes', whose masses depend strongly on the functional, and whose real carriers often hop as small polarons, while in our tests the electrons' masses of 12 semiconductors were 8% off HSE06's."}, "notes": ["A carrier's mass is the harmonic mean over directions.", "The distance to the next band is the least at one k-point, among the states within 0.1 eV of the edge.", "A density-of-states mass gives the effective density of states at 300 K, and can lie under the conductivity mass where a band isn't parabolic.", "The remaining notes are on the crystal's structure and ground state.", "The gap in r²SCAN is typically 20 to 30% too narrow, by our tests."], "structure": {"cell": {"a": 7.043, "b": 9.642, "c": 13.689}, "sites": [["Cd", "8c", 0.0515, 0.008, 0.2063], ["P", "8c", 0.0838, 0.6988, 0.097], ["P", "8c", 0.1855, 0.7107, 0.8938], ["O", "8c", 0.0157, 0.7039, 0.3722], ["O", "8c", 0.1375, 0.6529, 0.6032], ["O", "8c", 0.1405, 0.598, 0.1757], ["O", "8c", 0.1422, 0.1845, 0.4121], ["O", "8c", 0.1584, 0.6341, 0.9968], ["O", "8c", 0.2439, 0.6002, 0.8223]], "relaxed_in": "r²SCAN", "starting_structure": "a calculated one from the Materials Project"}, "values": {"electron_mass_mₑ": 0.54, "electron_masses_by_direction_mₑ": {"along c": 0.51, "along b": 0.54, "along a": 0.55}, "electron_density_of_states_mass_mₑ": 0.53, "effective_density_of_conduction_states_at_300_K_per_cm3": 9.7e+18, "conduction_bottom_at": "Γ", "distance_to_the_next_conduction_band_eV": 0.58, "hole_mass_mₑ": 5.0, "hole_masses_by_direction_mₑ": {"along c": 2.9, "along a": 7.5, "along b": 8.8}, "hole_density_of_states_mass_mₑ": 4.1, "effective_density_of_valence_states_at_300_K_per_cm3": 2.1e+20, "valence_top_at": "Γ", "distance_to_the_next_valence_band_eV": 0.0}, "ground_state": {"method": "r²SCAN", "program": "dft", "energy_above_hull_meV_per_atom": 0, "magnetic_order": "none"}, "run_times": {"this_property": ["r²SCAN single point with band energies, 6 runs (72 atoms, 12 k-points): from 29 s (bands at 20 k-points) to 10 min (bands at 320 k-points) on 16 vCPUs (Intel Xeon), summing to 22 min.", "BoltzTraP2, band interpolation and Boltzmann transport (72 atoms, 19 bands, 258 irreducible k-points): 8 s on 4 vCPUs (AMD EPYC).", "Together these used 5.8 vCPU-hours."]}}